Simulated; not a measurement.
{"formula": "NiPd3Sb2", "space_group": "Cmc2_1", "property": "electric field gradients and quadrupole couplings", "method": {"name": "r²SCAN", "program": "our DFT code", "known_error": "In our tests on 74 crystals, 83 quadrupole couplings of various elements lay typically 10% from the measured ones, and within 25% four times in five, though small ones can be far off."}, "notes": ["The gradients are for atoms at rest. Vzz is the tensor's principal value of largest size. A coupling is the size of eQVzz/h, for the isotope's tabulated quadrupole moment Q (Stone, IAEA, INDC(NDS)-0833, 2021). A site's number counts its element's sites in the structure's order.", "Spin–orbit coupling is left out, which can move the gradients at and beside Sb. In our tests it moved some heavy elements' by next to nothing, and Bi's in Bi₂Se₃ by over half.", "The gradient at Ni is less sure than the known error says. In our repeats of gradients over 0.3 × 10²¹ V/m² that passed our other checks, our DFT code's and VASP's sizes differed by over a quarter at 17 of 48 sites of Ni and 12 of 44 of Ir, against 4% of all others."], "caution": "Some of these results are doubtful; see the notes after them.", "values": {"sites": {"Ni": {"Vzz_1e21_V_per_m2": -3.33, "asymmetry": 0.86, "isotope": "61Ni", "quadrupole_coupling_size_MHz": 13.0, "highest_NQR_line_MHz": 7.29}, "Pd1": {"Vzz_1e21_V_per_m2": 2.92, "asymmetry": 0.77, "isotope": "105Pd", "quadrupole_coupling_size_MHz": 46.7, "highest_NQR_line_MHz": 12.8}, "Pd2": {"Vzz_1e21_V_per_m2": 3.13, "asymmetry": 0.41, "isotope": "105Pd", "quadrupole_coupling_size_MHz": 50.0, "highest_NQR_line_MHz": 14.5}, "Pd3": {"Vzz_1e21_V_per_m2": -2.41, "asymmetry": 0.73, "isotope": "105Pd", "quadrupole_coupling_size_MHz": 38.5, "highest_NQR_line_MHz": 10.7}, "Sb1": {"Vzz_1e21_V_per_m2": 14.3, "asymmetry": 0.23, "Vzz_axis": "along a", "isotope": "121Sb", "quadrupole_coupling_size_MHz": 188, "highest_NQR_line_MHz": 55.9}, "Sb2": {"Vzz_1e21_V_per_m2": -8.36, "asymmetry": 0.36, "Vzz_axis": "at 45° to its shortest bond (to Ni)", "isotope": "121Sb", "quadrupole_coupling_size_MHz": 110, "highest_NQR_line_MHz": 32.1}}}, "structure": {"cell": {"a": 3.538, "b": 17.049, "c": 6.697}, "sites": [["Ni", "4a", 0, 0.1744, 0], ["Pd", "4a", 0, 0.088, 0.3776], ["Pd", "4a", 0, 0.3246, 0.1575], ["Pd", "4a", 0, 0.4537, 0.5589], ["Sb", "4a", 0, 0.0596, 0.7583], ["Sb", "4a", 0, 0.2945, 0.7586]], "relaxed_in": "r²SCAN", "starting_structure": "a calculated one, made by putting other elements into a structure from the Materials Project or the Crystallography Open Database and relaxing it with the learned potential PET-OMat"}, "ground_state": {"method": "r²SCAN", "program": "our DFT code", "energy_above_hull_meV_per_atom": 30, "magnetic_order": "none"}, "notes_on_the_results": {"notes": ["By Löwdin's projections, Sb1's p orbital along the axis of Vzz holds 1.05 electrons, and the two across it 1.18 each on average; Sb2's p orbital along the axis of Vzz holds 1.21 electrons, and the two across it 1.12 each on average. These counts move charge from anions to cations, so they compare only between sites with like neighbours, and to about 0.03 electron. In our tests an imbalance of under 0.2 electron followed the gradient poorly.", "The gradient at Pd1, Pd2 and Pd3 is what is left of large parts that cancel. In our repeats of gradients over 0.3 × 10²¹ V/m² that passed our other checks, our DFT code's and VASP's sizes differed by over a quarter at 3 of 36 sites of Pd and 12 of 55 of Pt.", "At Ni, Pd1, Pd2 and Pd3, a coarser mesh of k-points may change the gradient by up to a quarter, or by 0.04 × 10²¹ V/m² where it is small.", "Where the asymmetry is near 1, Vzz's sign and axis say little."]}, "run_times": {"this_property": ["Our DFT code, r²SCAN single point with electric field gradients, 2 runs (12 atoms): 29 s (450 k-points) and 62 s (960 k-points) on 16 vCPUs (Intel Xeon).", "Our DFT code, r²SCAN single point (12 atoms, 450 k-points): 35 s on 16 vCPUs (AMD EPYC).", "Together these used 34 vCPU-minutes."]}}